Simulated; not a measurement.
{"material": "amorphous Si₉₄Ti₆ oxynitride with 12% N", "family": "silicate, aluminate and oxynitride glasses", "design": {"Al": 0, "Mg": 0, "Sr": 0, "La": 0, "Y": 0, "Sc": 0, "Ta": 0, "Ti": 6, "nitrogen": 12}, "nominal_atomic_percent": {"Si": 32.56, "Ti": 2.08, "O": 57.52, "N": 7.84}, "method": "A learned potential (a NEP fitted to r²SCAN) cooled 16 melts of about 400 atoms from 4152 K at 7 K/ps in LAMMPS. Anions were kept from pairing in the melts, and any percentage of N in the name is of the anions. The densities and neighbours are the potential's, at 300 K, over the 16 that stayed amorphous. The mean coordination counts the anions around a cation, which lie within 2.1 Å of Si and 2.55 Å of Ti, or 0.1 Å more for nitrogen. The neighbours are counted in the same way. The rest are means over small cells, which the potential quenched faster. r²SCAN in the DFT code relaxed the atoms without spin, in a cell whose volume the potential had set, and HSE06 was run on the result. A gap lies between a cell's highest filled and lowest empty levels at Γ, so tail and defect states count. The formation energy is from the elements' crystals and O₂ and N₂ molecules, with no correction. The quench is many orders of magnitude faster than any real melt's, and the glass has no hydrogen or pores, so a deposited film may be denser or lighter. This composition may crystallise, unmix or lose nitrogen when it is really melted.", "check_against_measurements": {"summary": "This method's density was compared with 56 measurements on bulk silicate, aluminate and oxynitride glasses, of which 23 were new after the potential's last refit. It was 4% low on average and 11% low at worst, in the only glass with Ta, and a change between two glasses was off by 3.7% (root mean square). Only one glass had Ti, and every one with nitrogen also had Mg, Sr, Sc, Y or La. The number density is the same quantity over the known mean mass, so it has the same errors. No deposited film was compared, and nor was any gap, formation energy or coordination number.", "properties": {"density": {"bar": "met", "least_change_taken_as_resolved": "8%"}, "number density": {"bar": "met", "least_change_taken_as_resolved": "8%"}}}, "density_g_per_cm3": {"mean": 2.348, "standard_error": 0.008}, "atoms_per_nm3": {"mean": 69.19, "standard_error": 0.234}, "mean_coordination": {"mean": 4.017, "standard_error": 0.003}, "formation_energy_ev_per_atom": {"mean": -2.648, "standard_error": 0.007}, "r2scan_gap_ev": {"mean": 2.44, "standard_error": 0.331}, "hse06_gap_ev": {"mean": 3.62, "standard_error": 0.339}, "each_glass_density_g_per_cm3": [2.355, 2.31, 2.343, 2.39, 2.352, 2.345, 2.393, 2.29, 2.358, 2.323, 2.304, 2.402, 2.346, 2.382, 2.351, 2.331], "neighbours": {"Si": {"O": {"number": 3.352, "distance_angstrom": 1.628}, "N": {"number": 0.646, "distance_angstrom": 1.732}}, "Ti": {"O": {"number": 3.331, "distance_angstrom": 1.878}, "N": {"number": 0.985, "distance_angstrom": 2.001}}}, "small_cells": {"asked": 6, "relaxed": 6, "with_hse06": 6, "whose_relaxation_ended_early": 0, "with_crystalline_order": 0}, "run_times": ["a learned potential's quench at 7 K/ps in LAMMPS, 4 melts to a run, 4 runs (396 to 404 atoms): 4,677 to 4,785 s each on 4 vCPUs (AMD EPYC).", "a learned potential's quench of 6 small cells in LAMMPS (78 atoms): 221 s on 4 vCPUs (AMD EPYC).", "r²SCAN relaxation, 6 runs (78 atoms): 29 to 72 s each on 16 vCPUs (AMD EPYC, Intel Xeon).", "r²SCAN single point, 6 runs (78 atoms): 8 to 29 s each on 16 vCPUs (AMD EPYC, Intel Xeon).", "HSE06 single point, 6 runs (78 atoms): 29 to 124 s each on 16 vCPUs (AMD EPYC, Intel Xeon)."]}